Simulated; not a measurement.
{"fragment": "H", "formula": "H", "face": "PtSi(011)", "about": "Part of a network of reactions for the thermal atomic layer deposition of PtSi on itself. The slab was cut from the crystal at rev-vdW-DF2's lattice (a = 5.657, b = 3.626, c = 5.967 Å), and is 8.2 Å thick, with its lowest 50% of atoms held and Si outermost. In rev-vdW-DF2 it had the lowest surface energy of 37 endings of 9 low-index faces that aren't polar, each in its smallest cell, at chemical potentials midway between those of the film's equilibria with its two neighbouring solids. In rev-vdW-DF2's tests of this slab with Cl, CO and an adatom, a finer k-mesh than the energies' moved an energy of adsorption by up to 0.02 eV (1.4%), and more held layers by 0.11 eV (9.7%), where the percentages are of those energies' mean size.", "method": "Plane-wave PAW DFT. rev-vdW-DF2 made the structures and vibrations, from starts that learned potentials proposed, and r²SCAN+rVV10, optB88-vdW and RPBE are single points on those structures. optB88-vdW is close kin to rev-vdW-DF2, so their agreement shows little, and RPBE has no dispersion, so it binds large fragments too weakly. A star marks what is adsorbed. Each fragment is alone in its cell on a clean face, where a film that grows is crowded and rough. Energies are electronic, with no zero-point energy unless they say so. The slab is Pt48Si48, with its lowest 48 atoms held, in a cell of 1.58 nm² by 22.5 Å, with a dipole correction. Its k-mesh is 2×2 shifted for structures and 2×2 shifted for energies, which are extrapolated from a Gaussian smearing of 0.2 eV. Each energy had a search for lower electronic states. rev-vdW-DF2's also tested for a magnet, and the other methods have spin only where it found one. Free molecules and solids were relaxed in rev-vdW-DF2 too, in cells and meshes of their own, and each method has one cutoff for them and the slab. Atoms count as bonded within 1.22 times the sum of their covalent radii plus 0.1 Å, and hollows of different stacking aren't told apart. Wavenumbers are with the slab held still, so by the reduced mass the stretch of a bond to one of its atoms is too low, by up to about half where that atom is much the lighter.", "search": "The learned potential PET-MAD relaxed 32 starts, which were made by docking it at random sites. Another learned potential relaxed 48 more starts. DFT relaxed 2 of the proposed structures.", "known_errors": ["Against 9 binding energies of H, O and small molecules on Ru, Rh and Ir, derived from measurements, the mean absolute error was 0.33 eV (29% of the mean size) in rev-vdW-DF2, 0.49 (43%) in r²SCAN+rVV10, 0.33 (29%) in optB88-vdW and 0.29 (25%) in RPBE. In rev-vdW-DF2, all of them were too strong. RPBE's error is mostly that of NH₃ and two alkanes, which it binds too weakly or not at all. In rev-vdW-DF2, 7 differences between them of over 0.2 eV (0.61 on average) were 25% off, and 100% had the right sign. So rev-vdW-DF2 missed our pass mark (0.2 eV and 25%, with differences under 50% off and 85% right in sign). Trends between faces are barely tested. No measured case had a halogen, a precursor or a large ligand, or was on Mo or a compound.", "A random 75 early fragments were searched again, about three times as hard and from another seed. In rev-vdW-DF2 that found a state over 0.1 eV lower (3% of a mean formation energy) in 6 of them, by at most 0.8 eV. The larger ones among them had had about 50 to 65 starts on PET-MAD, where later ones have 112."], "formation_energy_eV": {"reaction": "0.5 H2(g) → H*", "rev-vdW-DF2": -0.64, "r²SCAN+rVV10": -0.82, "optB88-vdW": -0.64, "RPBE": -0.59, "range": "0.23 eV, 34% of their mean size (0.18 eV without RPBE)", "signs": "agree"}, "in_rev-vdW-DF2": {"bonded": "H to 1 Si", "bonds_to_the_slab_Å": {"H1–Si(s)": [1.49]}, "bader_charge_e": -0.61, "work_function_eV": {"clean": 5.07, "with_it": 5.04}, "largest_move_of_a_slab_atom_Å": 0.06, "wavenumbers_cm-1": "523 598 2091", "poses_and_their_eV_above_it_on_the_structures_mesh": [["H to 1 Si", 0.0], ["H to 1 Pt", 0.88]], "structure_Å": "H1 0.00 0.00 1.40; Si(s) -0.28 0.19 -0.06"}, "run_times": ["a search for a fragment's poses with the learned potential PET-MAD (97 atoms): 71 s on 16 vCPUs (AMD EPYC).", "relaxations with a learned potential, and not DFT (97 atoms): 5 s on one shared H100.", "rev-vdW-DF2 relaxation of a slab, 3 runs (96 to 97 atoms): 43 to 74 s each on 16 vCPUs (AMD EPYC).", "rev-vdW-DF2 single point on a slab, with a search for lower electronic states, 3 runs (96 to 97 atoms): 43 to 395 s each on 16 vCPUs (AMD EPYC).", "r²SCAN+rVV10 single point on a slab, with a search for lower electronic states, 2 runs (96 to 97 atoms): 145 to 204 s each on 16 vCPUs (AMD EPYC).", "optB88-vdW single point on a slab, with a search for lower electronic states, 2 runs (96 to 97 atoms): 54 to 57 s each on 16 vCPUs (AMD EPYC, Intel Xeon).", "RPBE single point on a slab, with a search for lower electronic states, 2 runs (96 to 97 atoms): 23 to 36 s each on 16 vCPUs (AMD EPYC).", "rev-vdW-DF2 force constants of an adsorbate by finite differences in the DFT code (97 atoms): 113 s on 16 vCPUs (AMD EPYC)."]}